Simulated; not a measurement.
{"formula": "TlNp2Br6", "space_group": "C2/m", "property": "relaxed structure and formation energy", "method": {"name": "r²SCAN+rVV10", "program": "dft", "known_error": "On compounds of Pa to Cm in our tests, with or without rVV10, it missed over 50 measured formation enthalpies by 0.07 to 0.08 eV per atom and 147 volumes by 2.2% on average."}, "notes": ["A learned potential took the relaxation's first steps, and DFT finished it. No distortion of lower symmetry was looked for, except any that an order of spins or orbitals brings, so the crystal may be unstable against one.", "The hull is built from a list of measured and predicted phases of these elements, in the same method. Most of those were relaxed by a learned potential and then loosely by DFT, which in a few left the potential's cell as it was.", "In our tests the cohesive energies of Th to Cm missed by up to 1 eV per atom.", "Without spin–orbit coupling, which lowers free atoms of Tl, Pb, Bi and Po, the cohesive energy is too high.", "A label such as Br1 counts that element's sites, in the structure's order.", "The formation energy is relative to hcp Tl, α-Np and solid Br₂.", "Our list of phases has no other structure of this formula, so none was compared.", "A partly filled 5f shell has several states in r²SCAN, and a calculation can end in one that is up to 0.1 eV per atom above the lowest, with another gap and another ranking of the magnetic orders. An order of the 5f electrons can distort a crystal far more here than it really does: in our tests it strained a cubic one by 3.5%.", "The moments on neptunium are the spins alone, without the orbital moment, which opposes the spin and is usually as large or larger. The real moments on neptunium, and their order, may be quite different, or they may vanish.", "Neptunium has no stable isotope, so this crystal is radioactive.", "r²SCAN+rVV10 can choose the wrong magnetic order, or give one to a crystal that really has none."], "caution": "Some of these results are doubtful; see the notes after them.", "structure": {"cell": {"a": 7.706, "b": 12.414, "c": 7.047, "beta": 92}, "sites": [["Tl", "2a", 0, 0, 0], ["Np", "4h", 0, 0.3452, 0.5], ["Br", "4i", 0.3492, 0, 0.756], ["Br", "8j", 0.1863, 0.1871, 0.2596]], "relaxed_in": "r²SCAN+rVV10", "before_relaxation": {"source": "a calculated one from the Alexandria database", "space_group": "P-31m", "cell": {"a": 7.536, "c": 7.286}, "sites": [["Tl", "1a", 0, 0, 0], ["Np", "2d", "1/3", "2/3", 0.5], ["Br", "6k", 0.3662, 0, 0.2683]]}}, "values": {"formation_energy_eV_per_atom": -1.56, "energy_above_hull_meV_per_atom": 175, "cohesive_energy_eV_per_atom": 3.9, "band_gap_eV": 0.39, "gap_is_direct": false, "least_direct_gap_eV": 0.41, "density_g_per_cm3": 5.71, "volume_Å3_per_atom": 37.43, "magnetic_order": "ferromagnetic", "kind_of_order_is_decided_in_this_method": false, "net_moment_μB_per_formula_unit": 9.0, "dimensions_of_bonding": 3, "is_polar": false, "nearest_neighbours_Å": {"Np–Br": 2.91, "Tl–Br": 3.24}, "neighbours": {"Tl": "6 Br (2 at 3.24 and 4 at 3.26 Å) [TlBr₆ octahedron, angles 87 to 93°]", "Np": "6 Br (2 at 2.91, 2 at 2.93 and 2 at 2.99 Å) [NpBr₆ octahedron, angles 81 to 98°]", "Br1": "2 Np at 2.91 Å (83° apart) and 1 Tl at 3.24 Å", "Br2": "2 Np at 2.93 and 2.99 Å and 1 Tl at 3.26 Å"}, "shortest_distances_of_other_pairs_Å": {"Np–Np": 3.84}, "lowest_mixture_of_other_formulas": [{"formula": "NpBr3", "space_group": "P6_3/m", "share_of_atoms": 0.889, "formation_energy_eV_per_atom": -1.952, "structure_is_from": "the Materials Project"}, {"formula": "Tl", "share_of_atoms": 0.111}], "energy_above_that_mixture_meV_per_atom": 175}, "notes_on_the_results": {"notes": ["Opposed spins lay about as low or lower in the rougher runs, and that order may not have been relaxed in the structure by which parallel spins then gained, so the kind of order isn't decided.", "The crystal's relaxation began in space group P-31m with 9 atoms in the primitive cell, and didn't keep that symmetry.", "Through its 6 Br, Tl shares corners with 12 Np. Through its 6 Br, Np shares edges with 3 Np, and corners with 6 Tl.", "The starting structure's symmetry leaves electrons in a partly filled degenerate level, so strains that split it were tried too, and led to this state.", "Spin–orbit coupling, which the search of orders leaves out, splits an f shell's levels by itself, so the real crystal may gain nothing by distorting.", "The band gap is indirect, from a point near k = (0.19, 0, 0.3) to the zone-boundary point k = (0.5, 0.5, −0.5). Both edges of the gap belong to the majority spin. The least direct gap within one spin lies at a point near k = (0.33, 0, 0.43). r²SCAN puts the filled 5f levels of neptunium too high and the empty ones too low, so the real gap may be much wider than r²SCAN's, as it was by 1.5 to 2 eV in our tests of three dioxides. The calculation leaves out spin–orbit coupling, which may narrow or close its gap. In our tests on 202 insulators with thallium, it took 0.15 eV off the gap in the median, and up to 1.0. Here k is in the reciprocal axes of the conventional cell.", "Its bands and formation energy have no values with spin–orbit coupling, since the further runs for that didn't find the crystal's gap again, even without the coupling. In r²SCAN+rVV10 their gaps are 0.71 eV with it and 0.77 eV without it, on their own k-mesh."]}, "run_times": {"relaxation_and_ground_state": ["The learned potential PET-OMat, first guess at the structure, which DFT may not use (9 atoms): 8 s on 4 vCPUs (AMD EPYC).", "r²SCAN+rVV10 single point, 8 runs (9 atoms, spin-polarised): from 17 s (4×4×4 k-mesh, light settings) to 86 s (3×3×3 k-mesh) on 4 vCPUs, summing to 4.5 min.", "r²SCAN+rVV10 single point, 17 runs (spin-polarised): from 12 s (18 atoms, 48 k-points, light settings) to 96 s (9 atoms, 4×4×4 k-mesh, light settings) on 16 vCPUs, summing to 8.6 min.", "r²SCAN+rVV10 relaxation, 6 runs (spin-polarised): from 33 s (9 atoms, 324 k-points, 2 steps) to 15 min (18 atoms, 75 k-points, 15 steps) on 16 vCPUs, summing to 26 min.", "r²SCAN+rVV10 relaxation (18 atoms, 144 k-points, spin-polarised, 13 steps): 44 min on 32 vCPUs (AMD EPYC).", "r²SCAN+rVV10 relaxation, with its SCF unconverged (18 atoms, 144 k-points, spin-polarised): 4.5 min on 16 vCPUs (AMD EPYC).", "r²SCAN+rVV10 single point with band energies, 6 runs (9 atoms, spin-polarised): from 34 s (36 k-points, bands at 18 k-points) to 51 s (64 k-points, bands at 125 k-points) on 16 vCPUs (AMD EPYC), summing to 4.2 min.", "r²SCAN+rVV10+SOC single point with band energies, 2 runs (9 atoms, 36 k-points): 1.8 min (bands at 18 k-points) and 4.7 min (with a search for the band edges over many further k-points) on 16 vCPUs (AMD EPYC).", "Together these used 37 vCPU-hours."]}}